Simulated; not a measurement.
{"formula": "Pb6CdTeO10", "space_group": "C222_1", "property": "relaxed structure and formation energy", "method": {"name": "r²SCAN", "program": "dft", "known_error": "On oxides and halides in our tests, it missed measured formation enthalpies by 0.07 eV per atom and volumes by 1% on average. Its competing phases and elements may have used any of our builds. Put on one zero, their energies agreed within 0.13 meV per atom in nine of ten, but about one magnetic run in fifty ended in another state."}, "notes": ["A learned potential took the relaxation's first steps, and DFT finished it. No distortion of lower symmetry was looked for, except any that an order of spins or orbitals brings, so the crystal may be unstable against one.", "The values with spin–orbit coupling rest on a further run, with no atom moved. All the others leave it out. In our tests on four compounds of Pb, formation energies lay 0.12 eV per atom below measured enthalpies on average without the coupling, and 0.03 below with it.", "The hull is built from a list of measured and predicted phases of these elements, in the same method. Most of those were relaxed by a learned potential and then loosely by DFT, which in a few left the potential's cell as it was.", "Without spin–orbit coupling, which lowers free atoms of Tl, Pb, Bi and Po, the cohesive energy is too high.", "A label such as Pb1 counts that element's sites, in the structure's order.", "The formation energy is relative to fcc Pb, hcp Cd, trigonal Te and O₂ molecules.", "Our list of phases has no other structure of this formula, so none was compared.", "The gap in r²SCAN is typically 20 to 30% too narrow, by our tests.", "With spin–orbit coupling a gap in r²SCAN is usually too narrow, so it needn't be nearer the real one than the gap without."], "caution": "Some of these results are doubtful; see the notes after them.", "structure": {"cell": {"a": 9.233, "b": 11.643, "c": 11.396}, "sites": [["Pb", "4a", 0.1979, 0, 0], ["Pb", "4b", 0, 0.4932, 0.25], ["Pb", "8c", 0.002, 0.2794, 0.9839], ["Pb", "8c", 0.2112, 0.214, 0.2617], ["Cd", "4b", 0, 0.9234, 0.25], ["Te", "4a", 0.8247, 0, 0], ["O", "8c", 0.0186, 0.0603, 0.3985], ["O", "8c", 0.125, 0.3779, 0.6538], ["O", "8c", 0.1459, 0.1728, 0.8712], ["O", "8c", 0.1692, 0.1396, 0.5925], ["O", "8c", 0.184, 0.431, 0.8952]], "relaxed_in": "r²SCAN", "before_relaxation": {"source": "a calculated one from the Materials Project", "space_group": "C222_1", "cell": {"a": 9.309, "b": 11.754, "c": 11.516}, "sites": [["Pb", "4a", 0.2012, 0, 0], ["Pb", "4b", 0, 0.4917, 0.25], ["Pb", "8c", 0.0054, 0.28, 0.9849], ["Pb", "8c", 0.2087, 0.214, 0.2602], ["Cd", "4b", 0, 0.9222, 0.25], ["Te", "4a", 0.8252, 0, 0], ["O", "8c", 0.0183, 0.0618, 0.3976], ["O", "8c", 0.1278, 0.3805, 0.6507], ["O", "8c", 0.1504, 0.1717, 0.8721], ["O", "8c", 0.17, 0.1406, 0.5929], ["O", "8c", 0.1823, 0.4307, 0.8949]]}}, "values": {"formation_energy_eV_per_atom": -1.27, "energy_above_hull_meV_per_atom": 1, "cohesive_energy_eV_per_atom": 3.97, "band_gap_eV": 2.58, "gap_is_direct": false, "least_direct_gap_eV": 2.68, "density_g_per_cm3": 8.91, "volume_Å3_per_atom": 17.02, "magnetic_order": "none", "formation_energy_with_spin_orbit_eV_per_atom": -1.179, "band_gap_with_spin_orbit_eV": 2.44, "least_direct_gap_with_spin_orbit_eV": 2.56, "dimensions_of_bonding": 3, "is_polar": false, "nearest_neighbours_Å": {"Te–O": 1.94, "Pb–O": 2.19, "Cd–O": 2.23}, "neighbours": {"Pb1": "6 O (2 at 2.41, 2 at 2.54 and 2 at 2.79 Å) [PbO₆ octahedron, uneven bonds, angles 68 to 108°]", "Pb2": "4 O (2 at 2.19 and 2 at 2.53 Å, the nearest two 93° apart) [PbO₄, all to one side, with angles of 75, 78, 93 and 139°]", "Pb3": "5 O at 2.23 to 2.89 Å [1 more O at 3.41 Å]", "Pb4": "5 O (3 at 2.22 to 2.47 and 2 at 2.80 to 2.97 Å) [1 more O at 3.32 Å]", "Cd": "6 O (2 at 2.23, 2 at 2.33 and 2 at 2.49 Å) [distorted CdO₆ trigonal prism]", "Te": "6 O (4 at 1.94 and 2 at 1.98 Å) [TeO₆ octahedron, angles 86 to 96°]", "O1": "1 Te at 1.98 Å, 1 Cd at 2.33 Å and 3 Pb (1 at 2.41, 1 at 2.89 and 1 at 2.97 Å)", "O2": "4 Pb (3 at 2.19 to 2.27 and 1 at 2.79 Å)", "O3": "3 Pb (1 at 2.23, 1 at 2.24 and 1 at 2.54 Å) and 1 Cd at 2.23 Å", "O4": "1 Te at 1.94 Å, 2 Pb at 2.43 and 2.80 Å and 1 Cd at 2.49 Å", "O5": "1 Te at 1.94 Å and 3 Pb (1 at 2.47, 1 at 2.53 and 1 at 2.64 Å)"}, "shortest_distances_of_other_pairs_Å": {"Pb–Cd": 3.5, "Pb–Pb": 3.59}, "lowest_mixture_of_other_formulas": [{"formula": "Pb5TeO8", "space_group": "P2_1/c", "share_of_atoms": 0.518, "formation_energy_eV_per_atom": -1.269, "structure_is_from": "the Materials Project"}, {"formula": "PbO", "space_group": "P4/nmm", "share_of_atoms": 0.296, "formation_energy_eV_per_atom": -1.248, "structure_is_from": "the Materials Project"}, {"formula": "Cd3TeO6", "space_group": "R-3", "share_of_atoms": 0.185, "formation_energy_eV_per_atom": -1.315, "structure_is_from": "OQMD"}], "energy_above_that_mixture_meV_per_atom": 1}, "notes_on_the_results": {"notes": ["Through its 4 to 6 O, each Pb shares edges with 2 to 4 Pb, 0 to 2 Cd and 0 to 1 Te, and corners with 2 to 10 Pb (Pb–O–Pb 76 to 158°), 0 to 1 Cd and 0 to 2 Te. Through its 6 O, Cd shares edges with 6 Pb and 2 Te, and corners with 4 Pb. Through its 6 O, Te shares edges with 5 Pb and 2 Cd, and corners with 6 Pb.", "The relaxed crystal is itself among the listed phases, one from the Materials Project, and the Materials Project or the COD lists a sample in its space group.", "No moments survive from a start with parallel spins.", "The band gap is indirect, from the zone-boundary point k = (0, 1, 0) to Γ. The least direct gap lies at Γ. Here k is in the reciprocal axes of the conventional cell.", "Its band edges weren't searched for again with spin–orbit coupling, so its gap with that may be too wide."]}, "run_times": {"relaxation_and_ground_state": ["The learned potential PET-MAD, first guess at the structure, which DFT may not use (36 atoms): 23 s on 4 vCPUs (Intel Xeon).", "r²SCAN single point, 2 runs (36 atoms): 22 s (18 k-points, spin-polarised) and 27 s (72 k-points) on 16 vCPUs (AMD EPYC).", "r²SCAN single point (36 atoms, 16 k-points): 32 s on 4 vCPUs (AMD EPYC).", "r²SCAN relaxation (36 atoms, 18 k-points, 6 steps): 28 s on 16 vCPUs (AMD EPYC).", "r²SCAN single point with band energies, 2 runs (36 atoms, 18 k-points): 17 s (bands at 8 k-points) and 30 s (bands at 40 k-points) on 16 vCPUs (AMD EPYC).", "r²SCAN+SOC single point with band energies (36 atoms, 16 k-points, bands at 12 k-points): 64 s on 16 vCPUs (AMD EPYC).", "Together these used 54 vCPU-minutes."]}}